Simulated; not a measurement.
{"step": "CCHCHCHC* → CHCHC* + CHC*", "face": "Al₃Ti(110)", "about": "Part of a network of reactions for the thermal atomic layer deposition of Al3Ti on itself. The slab was cut from the crystal at rev-vdW-DF2's lattice (a = 3.833, c = 8.610 Å), and is 8.1 Å thick, with its lowest 57% of atoms held and Al outermost. In rev-vdW-DF2 it had the lowest surface energy of 23 endings of 9 low-index faces that aren't polar, each in its smallest cell, at chemical potentials midway between those of the film's equilibria with its two neighbouring solids. In rev-vdW-DF2's tests of this slab with Cl, CO and an adatom, a finer k-mesh than the energies' moved an energy of adsorption by up to 0.03 eV (1.9%), a wider cell (where the site was the same) by 0.007 eV (0.5%), and more held layers by 0.07 eV (4.5%), where the percentages are of those energies' mean size.", "method": "Plane-wave PAW DFT in our DFT code. rev-vdW-DF2 made the structures and vibrations, from starts that learned potentials proposed, and r²SCAN+rVV10, optB88-vdW and RPBE are single points on those structures. optB88-vdW is close kin to rev-vdW-DF2, so their agreement shows little, and RPBE has no dispersion, so it binds large fragments too weakly. A star marks what is adsorbed. Each fragment is alone in its cell on a clean face, where a film that grows is crowded and rough. Energies are electronic, with no zero-point energy unless they say so. The slab is Al66Ti18, with its lowest 48 atoms held, in a cell of 1.40 nm² by 25 Å, with a dipole correction. Its k-mesh is 2×2 shifted for structures and 3×3 shifted for energies, which are extrapolated from a Gaussian smearing of 0.2 eV. Each energy had a search for lower electronic states. rev-vdW-DF2's also tested for a magnet, and the other methods have spin only where it found one. Wavenumbers are with the slab held still, so by the reduced mass the stretch of a bond to one of its atoms is too low, by up to about half where that atom is much the lighter. Reactants and products are each at their lowest found, and apart, from runs that aren't among those timed here. Atoms count as bonded within 1.22 times the sum of their covalent radii plus 0.1 Å, and hollows of different stacking aren't told apart.", "search": "The learned potential PET-MAD began 18 scans and 40 guesses with the bonds half made, and refined the lowest, which it also tried at 24 other places. Another learned potential climbed from 32 copies of the lowest tops. DFT tried 2 of the lowest paths, and a lower one may exist. Moves between sites and conformers are taken to be faster than the step. One calculator jumped between all these structures, which is the likely cause of any warning on its trajectory's energy.", "known_errors": ["Against 15 barriers of small molecules on Ru, Rh, Ir and NiAl, derived from measurements (three are those of functionals that match molecular beams, one of them RPBE), the mean absolute error was 0.41 eV (46% of the mean size) in rev-vdW-DF2, 0.50 (55%) in r²SCAN+rVV10, 0.35 (39%) in optB88-vdW and 0.16 (18%) in RPBE. On average rev-vdW-DF2 put the 7 from the gas 0.56 eV (77%) too low, the 5 splittings on the surface 0.29 eV (31%) too low and the 3 recombinations 0.28 eV (22%) too high. In rev-vdW-DF2, 29 differences between them of over 0.2 eV (0.87 on average) were 58% off, and 86% had the right sign. So rev-vdW-DF2 missed our pass mark (0.2 eV and 25%, with differences under 50% off and 85% right in sign). RPBE met it. Trends between faces are barely tested. No measured case had a halogen, a precursor or a large ligand, or was on Mo or a silicide.", "A random 162 steps were searched again on PET-MAD alone, about three times as hard and from another seed. In rev-vdW-DF2 its top was over 0.1 eV lower (about 14% of a typical barrier) in 24, and that much higher in 11. Only 10 of the lower ones were converged saddles that lead to the products, and those were at most 0.5 eV lower.", "As a test of the program alone, VASP made r²SCAN+rVV10 single points on the same structures for 1099 steps of smaller fragments without spin. Its barriers differed from our DFT code's by a mean 0.004 eV (0.6% of their mean size), and by at most 0.03."], "outcome": "The top is a saddle that was converged on DFT's forces, with a negative curvature along its mode. DFT relaxations from its two sides gave the structures before and after it. Those could stop at 0.05 eV/Å, so either may be a shelf and no true minimum.", "top_above_the_reactants_eV": {"rev-vdW-DF2": 1.22, "r²SCAN+rVV10": 1.29, "optB88-vdW": 1.16, "RPBE": 1.27, "range": "0.13 eV, 11% of their mean size (0.13 eV without RPBE)"}, "reaction_energy_eV": {"rev-vdW-DF2": 0.39, "r²SCAN+rVV10": 0.36, "optB88-vdW": 0.29, "RPBE": 0.49, "range": "0.20 eV, 52% of their mean size (0.10 eV without RPBE)", "signs": "agree"}, "rates": {"about": "By transition-state theory, at kT/h over the highest in free energy of the top and the two sides, with no tunnelling, diffusion or count of equivalent paths. Where two fragments meet, a constant is per site, and is to be multiplied by both coverages. The adsorbate's atoms vibrate harmonically on a rigid slab, with imaginary modes and those under 50 cm⁻¹ raised to that, which understates the entropy of what is loosely bound.", "°C": [200, 300, 400], "forward": {"rev-vdW-DF2_zero_point_change_to_the_top_eV": -0.1, "rev-vdW-DF2_prefactor_over_the_top_at_300_°C_per_s": "5.8e+12", "log10_rate_constant_per_s": {"rev-vdW-DF2": [0.8, 2.9, 4.4], "r²SCAN+rVV10": [0.0, 2.3, 3.9], "optB88-vdW": [1.4, 3.4, 4.9], "RPBE": [0.2, 2.5, 4.1], "range": [1.4, 1.1, 1.0], "range_without_RPBE": [1.4, 1.1, 1.0]}}, "backward": {"rev-vdW-DF2_zero_point_change_to_the_top_eV": -0.01, "rev-vdW-DF2_prefactor_over_the_top_at_300_°C_per_s": "9.8e+12", "log10_rate_constant_per_s": {"rev-vdW-DF2": [4.2, 5.8, 6.9], "r²SCAN+rVV10": [3.1, 4.9, 6.1], "optB88-vdW": [3.7, 5.4, 6.5], "RPBE": [4.7, 6.2, 7.2], "range": [1.6, 1.3, 1.1], "range_without_RPBE": [1.1, 0.9, 0.8]}}}, "in_rev-vdW-DF2": {"apart": {"CCHCHCHC*": "C to 3 Al and 1 Ti (×2); C to 1 Al (×2)", "CHC*": "C to 3 Al and 1 Ti; C to 2 Al and 1 Ti", "CHCHC*": "C to 2 Al and 1 Ti (×2); C to 1 Ti"}, "along_the_path": {"before": {"eV_against_the_top_on_the_structures_mesh": -1.02, "parting_C4–C6_Å": 1.45, "bonded": "C to 3 Al and 1 Ti; C to 1 Al (×2); C to 2 Al and 1 Ti"}, "top": {"eV_against_the_top_on_the_structures_mesh": 0.0, "parting_C4–C6_Å": 2.16, "bonded": "C to 3 Al and 1 Ti; C to 1 Al; C to 1 Al and 1 Ti; C to 2 Al and 1 Ti"}, "after": {"eV_against_the_top_on_the_structures_mesh": -0.57, "parting_C4–C6_Å": 3.21, "bonded": "C to 3 Al and 1 Ti; C to 1 Al; C to 2 Al; C to 2 Al and 1 Ti (×2)"}}, "at_the_top": {"bonds_to_the_slab_Å": {"C1–Al(s)": [2.02, 2.18, 2.21], "C1–Ti(s)": [2.12], "C4–Al(s)": [2.01], "C6–Ti(s)": [2.28], "C6–Al(s)": [2.34], "C8–Al(s)": [1.94, 2.02], "C8–Ti(s)": [2.17]}, "own_bonds_Å": {"C1–C2": 1.45, "C2–H3": 1.1, "C2–C4": 1.4, "C4–H5": 1.1, "C6–H7": 1.1, "C6–C8": 1.38}, "bader_charge_e": -4.59, "bader_charges_e": {"C1": -1.79, "C2": -0.11, "H3": 0.02, "C4": -0.64, "H5": 0.02, "C6": -0.56, "H7": 0.05, "C8": -1.57}, "work_function_eV": {"clean": 4.3, "with_it": 4.08}, "d_band_centre_of_the_bonded_atoms_when_clean_eV": 1.23, "largest_move_of_a_slab_atom_Å": 0.36, "wavenumbers_cm-1": "327i 197 228 261 297 374 380 401 426 439 479 648 750 787 900 993 1030 1157 1211 1249 1332 2928 2965 3011", "structure_Å": "C1 0.00 0.00 0.22; C2 0.59 -0.30 1.51; H3 0.10 0.14 2.39; C4 1.70 -1.13 1.70; H5 1.95 -1.36 2.74; C6 3.57 -0.28 1.03; H7 4.05 -0.69 1.93; C8 3.60 1.06 0.67; Ti(s) -1.57 0.01 -1.21; Al(s) 1.15 -0.05 -1.44; Al(s) -0.40 2.13 0.05; Al(s) -0.35 -2.18 0.04; Al(s) 2.44 -2.10 0.10; Ti(s) 3.82 0.01 -1.21; Al(s) 5.15 2.21 0.09; Al(s) 2.28 2.36 0.10"}}, "run_times": ["a search for a fragment's poses with the learned potential PET-MAD (92 atoms): 1,041 s on 16 vCPUs (Intel Xeon).", "a search for a step's saddles with the learned potential PET-MAD (92 atoms): 616 s on 16 vCPUs (AMD EPYC).", "rev-vdW-DF2 search for a saddle and its ends in our DFT code, with the learned potential PET-MAD choosing the steps (92 atoms): 437 s on 16 vCPUs (AMD EPYC).", "rev-vdW-DF2 relaxation of a slab in our DFT code (84 atoms): 22 s on 16 vCPUs (AMD EPYC).", "rev-vdW-DF2 single point on a slab in our DFT code, with a search for lower electronic states, 3 runs (84 to 92 atoms): 16 to 709 s each on 16 vCPUs (AMD EPYC, Intel Xeon).", "r²SCAN+rVV10 single point on a slab in our DFT code, with a search for lower electronic states, 2 runs (84 to 92 atoms): 87 to 412 s each on 16 vCPUs (AMD EPYC, Intel Xeon).", "optB88-vdW single point on a slab in our DFT code, with a search for lower electronic states, 2 runs (84 to 92 atoms): 23 to 60 s each on 16 vCPUs (AMD EPYC, Intel Xeon).", "RPBE single point on a slab in our DFT code, with a search for lower electronic states, 2 runs (84 to 92 atoms): 21 to 82 s each on 16 vCPUs (AMD EPYC, Intel Xeon).", "searches for saddles and their ends with a learned potential, and not DFT (92 atoms): 32 s on one shared H100.", "rev-vdW-DF2 force constants of an adsorbate by finite differences in our DFT code, 2 runs (92 atoms): 350 to 899 s each on 16 vCPUs (AMD EPYC, Intel Xeon)."]}